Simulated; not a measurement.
{"formula": "Na2Cu5Si4O14", "space_group": "P-1", "property": "surface energy and band edges", "of": {"face": "(1 2 2)", "termination": "O (out of SiO), with O at 0.30 Å, Si at 1.63 Å, Si (out of SiO) at 1.84 Å and O at 1.96 Å beneath it as cut"}, "method": {"name": "r²SCAN on a slab", "program": "dft", "known_error": "Magnets with a gap are untested, and on ten faces of other crystals ionisation energies were on average 0.8 eV too low in r²SCAN and 0.4 eV off in HSE06, and up to 1.7 and 1.1 too low."}, "notes": ["The slab was started in the crystal's magnetic order, and no other was tried at the face.", "The band edges are the crystal's own, and leave out the face's states in the gap.", "The moments are sizes, for each element's outermost atoms, however deep those lie. Each is within a sphere whose radius is about 0.4 of its atom's shortest bond, so a change in that bond at the face changes the value by that alone.", "The cut isn't flat, but goes round some atoms.", "The cut breaks 8.4 Na–O (2.33 to 2.49 Å) and 6.3 Cu–O (1.87 to 1.98 Å) bonds per nm², for the two new faces together.", "The slab's atoms weren't shaken in DFT, so any distortion that orders the orbitals at the face may have been missed. In our tests with a U on six faces whose ions have a choice of orbitals, shaking lowered two surface energies, by 12 and 23%.", "The slab is bare and stoichiometric. A learned potential (PET-OMat) chose its cut and starting positions, from which r²SCAN relaxed it, with its middle held. A reconstruction may have been missed.", "The remaining notes are on the crystal's structure and ground state.", "r²SCAN can choose the wrong magnetic order, or give one to a crystal that really has none."], "caution": "Some of these results are doubtful; see the notes after them.", "values": {"surface_energy_J_per_m2": 0.89, "ionisation_energy_eV": 6.44, "electron_affinity_eV": 4.8, "gap_at_face_eV": 0.64, "filled_surface_states_above_valence_top_eV": 0.15, "empty_surface_states_below_conduction_bottom_eV": 0.85, "tensile_surface_stress_averaged_over_directions_N_per_m": 0.8, "outer_atoms_move_out_from_slab_middle_A": {"O": -1.56}, "moment_within_spheres_of_topmost_atoms_μB": {"Cu": 0.62}, "their_moment_within_spheres_in_the_crystal_μB": {"Cu": 0.68}}, "structure": {"cell": {"a": 5.784, "b": 7.792, "c": 8, "alpha": 63.75, "beta": 87.2, "gamma": 69.06}, "sites": [["Na", "2i", 0.2709, 0.8661, 0.4416], ["Cu", "1a", 0, 0, 0], ["Cu", "2i", 0.0832, 0.6071, 0.8196], ["Cu", "2i", 0.3116, 0.5674, 0.2729], ["Si", "2i", 0.1914, 0.212, 0.5905], ["Si", "2i", 0.4851, 0.7596, 0.8628], ["O", "2i", 0.012, 0.7969, 0.2566], ["O", "2i", 0.0765, 0.1939, 0.4218], ["O", "2i", 0.2206, 0.3619, 0.0542], ["O", "2i", 0.3015, 0.391, 0.5276], ["O", "2i", 0.3053, 0.7788, 0.0219], ["O", "2i", 0.4067, 0.6388, 0.7646], ["O", "2i", 0.4373, 0.9943, 0.704]], "relaxed_in": "r²SCAN", "starting_structure": "a calculated one from the Materials Project", "slab": {"atoms": 300, "thickness_A": 18.9, "surface_cell": {"a": 8.34, "b": 22.81, "gamma": 86.7}}}, "ground_state": {"method": "r²SCAN", "program": "dft", "energy_above_hull_meV_per_atom": 29, "magnetic_order": "antiferromagnetic"}, "notes_on_the_results": {"notes": ["Relaxing moves O atoms by up to 2.1 Å, so the values are of a face that has rearranged, and may no longer end as it was cut.", "HSE06 wasn't run on this slab, and so gives no band edges, but it gives the crystal a gap of 4.04 eV.", "Another cut of this face, which the learned potential puts about as low or lower, wasn't calculated to the end or failed a check.", "The remaining notes are on the crystal's structure and ground state.", "Without a U, the gap in r²SCAN of a compound with moments on an open d shell can be several times too narrow."]}, "run_times": {"this_property": ["The learned potential PET-OMat, first guess at the structure, which DFT may not use (50 atoms): 25 s on 4 vCPUs (AMD EPYC).", "The learned potential PET-OMat, screening and relaxations of candidate slabs, 5 runs: from 6 s (at most 96 atoms) to 43 min (at most 200 atoms, 13 faces) on 16 vCPUs, summing to 66 min.", "r²SCAN relaxation in a fixed cell, 8 runs (spin-polarised, cell with vacuum): from 3.1 min (100 atoms, 6 k-points, 8 steps) to 26 min (150 atoms, 15 k-points, 6 steps) on 16 vCPUs, summing to 1.7 h.", "r²SCAN relaxation in a fixed cell, 2 runs (spin-polarised, cell with vacuum): 9.0 min (250 atoms, 15 k-points, 7 steps) and 26 min (300 atoms, 10 k-points, 8 steps) on 32 vCPUs.", "r²SCAN single point, 2 runs (spin-polarised): 4 s (50 atoms, 60 k-points) and 23 s (150 atoms, 28 k-points, cell with vacuum) on one H100 GPU.", "r²SCAN single point, 9 runs (spin-polarised): from 2.0 min (100 atoms, 6 k-points, cell with vacuum) to 52 min (200 atoms, 21 k-points, cell with vacuum) on 16 vCPUs (Intel Xeon), summing to 2.1 h.", "r²SCAN single point, 2 runs (spin-polarised, cell with vacuum): 20 min (250 atoms, 28 k-points) and 44 min (300 atoms, 21 k-points) on 32 vCPUs.", "r²SCAN single point with band energies (250 atoms, 28 k-points, bands at 17 k-points, spin-polarised, cell with vacuum): 32 min on 32 vCPUs (Intel Xeon).", "r²SCAN single point with band energies, 3 runs (spin-polarised): from 28 s (50 atoms, 16 k-points, bands at 1 k-point) to 43 min (300 atoms, 8 k-points, bands at 11 k-points, cell with vacuum) on 16 vCPUs (Intel Xeon), summing to 50 min.", "HSE06 single point with band energies (50 atoms, 16 k-points, bands at 4 k-points, spin-polarised): 2.5 min on 32 vCPUs (Intel Xeon).", "HSE06 single point (100 atoms, 6 k-points, spin-polarised, cell with vacuum): 30 min on 16 vCPUs (Intel Xeon).", "Together these used 172 vCPU-hours and 27 s of an H100.", "These runs were for 4 cuts of its faces together."]}}